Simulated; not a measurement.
{"series": "Metals through monolayer 1H-NbS₂ with no defect", "what_changes": "the metal", "about": "These values are gathered from the members' own records, and the series may have further members that aren't given here. A pair of members is compared in the methods that have both. The methods disagree on it if two put it in opposite orders, each by more than any stated margin, and it's otherwise too close to tell if one is within that margin. Signs are counted likewise. A percentage is null where the mean size is within the margin. Agreement between methods doesn't show that they're right.", "quantities": [{"quantity": "the barrier for one neutral atom to pass through, from where it lands on the upper face (0 where it falls into the opening; a low one can hide a deep trap, as it leaves out the energy to get away), in eV", "methods_and_checks": ["Plane-wave PAW DFT in our DFT code, on a neutral, free-standing sheet. r²SCAN+rVV10 (in TaS₂ and NbS₂, rev-vdW-DF2) relaxed the minima and paths, which the learned potential PET-MAD-S 1.6 proposed, and the other functionals are single points at its structures. The barriers are unchecked, as we found no measured one for a metal's passage through a known opening. Against related measurements, mostly on supported sheets or bulk crystals, r²SCAN+rVV10 missed two of our marks. Taking a top under the free atom's energy plus 0.3 eV as passable, it gave 4 of 5 reported outcomes (3 of them inferred with DFT's help), but not the only one that was blocked, Au at bilayer silica. For K on graphene it gave a binding 46% (0.46 eV) stronger, and a height just over 7% lower, than those on graphite, against marks of 25% and 7%. It met our marks on 6 bond lengths in graphene's holes (1.2% off on average; 4 are EXAFS fits of N-doped carbon powders) and on adatoms' sites and magnetism (5 of 6 right, but not Co's site). The search can miss a lower path or minimum. A second one, with other random starts and twice the effort, moved 5 of 58 random cases' barriers by over 0.1 eV: one down by 0.4 eV (53%), and four up by 8 to 14%. Another learned potential led DFT to a barrier over 0.1 eV lower in 2 of 27 (by 4 to 5%), and to such a deeper minimum in 1 of 28 (by 7% of its binding). Cells about twice as large moved 10 barriers by 0.05 eV on average (1.5% of their mean, but 45% of the smallest), and their binding energies by up to 7%, though the cases that depend most on the k-mesh weren't among them. In 4 cases VASP, on the same structures, differed by up to 0.02 eV in the barrier (at most 8%) and up to 0.13 eV in the binding energy (29% of that one)."], "members": [{"member": "Li", "rev-vdW-DF2": 4.21, "r²SCAN+rVV10": 4.65, "RPBE": 4.26}, {"member": "Na", "rev-vdW-DF2": 5.71, "r²SCAN+rVV10": 6.14, "RPBE": 5.56}, {"member": "Mg", "rev-vdW-DF2": 4.11, "r²SCAN+rVV10": 4.41, "RPBE": 3.81}, {"member": "Al", "rev-vdW-DF2": 2.92, "r²SCAN+rVV10": 3.16, "RPBE": 2.75}, {"member": "K", "rev-vdW-DF2": 7.51, "r²SCAN+rVV10": 8.14, "RPBE": 7.61}, {"member": "Ca", "rev-vdW-DF2": 4.92, "r²SCAN+rVV10": 5.26, "RPBE": 4.84}, {"member": "Sc", "rev-vdW-DF2": 3.77, "r²SCAN+rVV10": 4.04, "RPBE": 3.6}, {"member": "Ti", "rev-vdW-DF2": 3.21, "r²SCAN+rVV10": 3.45, "RPBE": 3.23}, {"member": "V", "rev-vdW-DF2": 2.62, "r²SCAN+rVV10": 3.0, "RPBE": 2.65}, {"member": "Cr", "note": "In rev-vdW-DF2 the cell's moment is 2 μB at the upper landing and 0 at the top, so the barrier assumes that the spin changes freely on the way.", "rev-vdW-DF2": 2.71, "r²SCAN+rVV10": 3.55, "RPBE": 2.86}, {"member": "Mn", "note": "In rev-vdW-DF2 the cell's moment is 4 μB at the upper landing and 0 at the top, so the barrier assumes that the spin changes freely on the way.", "rev-vdW-DF2": 2.85, "r²SCAN+rVV10": 3.98, "RPBE": 3.25}, {"member": "Fe", "note": "In rev-vdW-DF2 the cell's moment is 5 μB at the upper landing and 1 at the top, so the barrier assumes that the spin changes freely on the way.", "rev-vdW-DF2": 2.32, "r²SCAN+rVV10": 2.98, "RPBE": 2.58}, {"member": "Co", "note": "In rev-vdW-DF2 the cell's moment is 3 μB at the upper landing and 0 at the top, so the barrier assumes that the spin changes freely on the way.", "rev-vdW-DF2": 1.93, "r²SCAN+rVV10": 2.45, "RPBE": 2.15}, {"member": "Ni", "rev-vdW-DF2": 2.43, "r²SCAN+rVV10": 2.78, "RPBE": 2.41}, {"member": "Cu", "rev-vdW-DF2": 2.95, "r²SCAN+rVV10": 3.12}, {"member": "Zn", "rev-vdW-DF2": 3.25, "RPBE": 3.27}, {"member": "Ga", "rev-vdW-DF2": 4.16, "r²SCAN+rVV10": 4.32, "RPBE": 4.16}, {"member": "Sr", "rev-vdW-DF2": 6.13, "r²SCAN+rVV10": 6.53, "RPBE": 6.09}, {"member": "Y", "rev-vdW-DF2": 4.56, "r²SCAN+rVV10": 4.87, "RPBE": 4.43}, {"member": "Zr", "rev-vdW-DF2": 3.34, "r²SCAN+rVV10": 3.64, "RPBE": 3.38}, {"member": "Nb", "rev-vdW-DF2": 2.62, "r²SCAN+rVV10": 2.89, "RPBE": 2.65}, {"member": "Mo", "rev-vdW-DF2": 2.05, "r²SCAN+rVV10": 2.19, "RPBE": 1.9}, {"member": "Ru", "note": "A trap lies on the path, out of which the atom has to climb about 2.8 eV in rev-vdW-DF2, more than the barrier from above.", "rev-vdW-DF2": 1.83, "r²SCAN+rVV10": 2.17, "RPBE": 1.91}, {"member": "Rh", "rev-vdW-DF2": 2.12, "r²SCAN+rVV10": 2.37, "RPBE": 2.3}, {"member": "Pd", "rev-vdW-DF2": 2.92, "r²SCAN+rVV10": 3.29, "RPBE": 3.09}, {"member": "Sn", "rev-vdW-DF2": 5.37, "r²SCAN+rVV10": 5.71, "RPBE": 5.39}, {"member": "Sb", "rev-vdW-DF2": 5.05, "r²SCAN+rVV10": 5.35, "RPBE": 5.27}, {"member": "Cs", "rev-vdW-DF2": 13.8, "r²SCAN+rVV10": 14.78, "RPBE": 14.49}, {"member": "Hf", "rev-vdW-DF2": 3.04, "r²SCAN+rVV10": 3.29, "RPBE": 3.04}, {"member": "Ta", "rev-vdW-DF2": 2.15, "RPBE": 2.0}, {"member": "W", "rev-vdW-DF2": 2.35, "r²SCAN+rVV10": 2.62, "RPBE": 2.42}, {"member": "Re", "rev-vdW-DF2": 2.6, "r²SCAN+rVV10": 2.78, "RPBE": 2.76}, {"member": "Ir", "note": "A trap lies on the path, out of which the atom has to climb about 2.5 eV in rev-vdW-DF2, more than the barrier from above.", "rev-vdW-DF2": 1.97, "r²SCAN+rVV10": 2.21, "RPBE": 2.14}, {"member": "Pt", "r²SCAN+rVV10": 2.38, "RPBE": 2.22}, {"member": "Au", "rev-vdW-DF2": 2.9, "r²SCAN+rVV10": 3.1, "RPBE": 2.93}, {"member": "Pb", "rev-vdW-DF2": 5.84, "r²SCAN+rVV10": 6.15, "RPBE": 5.86}, {"member": "Bi", "rev-vdW-DF2": 5.19, "r²SCAN+rVV10": 5.56, "RPBE": 5.14}]}, {"quantity": "the atom's binding energy in the deepest minimum that was found at the opening with the sheet's atoms in their places, from the free atom (positive where it binds), in eV", "methods_and_checks": ["Plane-wave PAW DFT in our DFT code, on a neutral, free-standing sheet. r²SCAN+rVV10 (in TaS₂ and NbS₂, rev-vdW-DF2) relaxed the minima and paths, which the learned potential PET-MAD-S 1.6 proposed, and the other functionals are single points at its structures. The barriers are unchecked, as we found no measured one for a metal's passage through a known opening. Against related measurements, mostly on supported sheets or bulk crystals, r²SCAN+rVV10 missed two of our marks. Taking a top under the free atom's energy plus 0.3 eV as passable, it gave 4 of 5 reported outcomes (3 of them inferred with DFT's help), but not the only one that was blocked, Au at bilayer silica. For K on graphene it gave a binding 46% (0.46 eV) stronger, and a height just over 7% lower, than those on graphite, against marks of 25% and 7%. It met our marks on 6 bond lengths in graphene's holes (1.2% off on average; 4 are EXAFS fits of N-doped carbon powders) and on adatoms' sites and magnetism (5 of 6 right, but not Co's site). The search can miss a lower path or minimum. A second one, with other random starts and twice the effort, moved 5 of 58 random cases' barriers by over 0.1 eV: one down by 0.4 eV (53%), and four up by 8 to 14%. Another learned potential led DFT to a barrier over 0.1 eV lower in 2 of 27 (by 4 to 5%), and to such a deeper minimum in 1 of 28 (by 7% of its binding). Cells about twice as large moved 10 barriers by 0.05 eV on average (1.5% of their mean, but 45% of the smallest), and their binding energies by up to 7%, though the cases that depend most on the k-mesh weren't among them. In 4 cases VASP, on the same structures, differed by up to 0.02 eV in the barrier (at most 8%) and up to 0.13 eV in the binding energy (29% of that one)."], "members": [{"member": "Li", "rev-vdW-DF2": 3.76, "r²SCAN+rVV10": 3.67, "RPBE": 3.43}, {"member": "Na", "rev-vdW-DF2": 3.19, "r²SCAN+rVV10": 3.23, "RPBE": 2.86}, {"member": "Mg", "rev-vdW-DF2": 2.9, "RPBE": 2.44}, {"member": "Al", "rev-vdW-DF2": 3.83, "r²SCAN+rVV10": 3.76, "RPBE": 3.29}, {"member": "K", "rev-vdW-DF2": 3.57, "r²SCAN+rVV10": 3.64, "RPBE": 3.16}, {"member": "Ca", "rev-vdW-DF2": 5.18, "r²SCAN+rVV10": 5.33, "RPBE": 4.54}, {"member": "Sc", "rev-vdW-DF2": 6.89, "r²SCAN+rVV10": 6.69, "RPBE": 6.15}, {"member": "Ti", "rev-vdW-DF2": 7.05, "r²SCAN+rVV10": 6.16, "RPBE": 6.26}, {"member": "V", "rev-vdW-DF2": 5.92, "r²SCAN+rVV10": 4.88, "RPBE": 5.07}, {"member": "Cr", "rev-vdW-DF2": 4.03, "r²SCAN+rVV10": 3.41, "RPBE": 3.27}, {"member": "Mn", "rev-vdW-DF2": 4.01, "r²SCAN+rVV10": 3.72, "RPBE": 3.39}, {"member": "Fe", "rev-vdW-DF2": 4.71, "r²SCAN+rVV10": 4.32, "RPBE": 3.93}, {"member": "Co", "rev-vdW-DF2": 4.61, "r²SCAN+rVV10": 3.96, "RPBE": 3.69}, {"member": "Ni", "rev-vdW-DF2": 4.58, "r²SCAN+rVV10": 4.17, "RPBE": 3.72}, {"member": "Cu", "r²SCAN+rVV10": 3.45, "RPBE": 2.67}, {"member": "Zn", "rev-vdW-DF2": 1.16, "RPBE": 0.62}, {"member": "Ga", "rev-vdW-DF2": 3.43, "r²SCAN+rVV10": 3.22, "RPBE": 2.85}, {"member": "Sr", "rev-vdW-DF2": 5.11, "r²SCAN+rVV10": 5.32, "RPBE": 4.47}, {"member": "Y", "rev-vdW-DF2": 7.2, "r²SCAN+rVV10": 7.02, "RPBE": 6.4}, {"member": "Zr", "rev-vdW-DF2": 8.02, "r²SCAN+rVV10": 7.28, "RPBE": 7.11}, {"member": "Nb", "rev-vdW-DF2": 7.43, "r²SCAN+rVV10": 6.37, "RPBE": 6.36}, {"member": "Mo", "rev-vdW-DF2": 5.71, "r²SCAN+rVV10": 4.38, "RPBE": 4.52}, {"member": "Ru", "rev-vdW-DF2": 6.45, "r²SCAN+rVV10": 5.51, "RPBE": 5.3}, {"member": "Rh", "rev-vdW-DF2": 5.47, "r²SCAN+rVV10": 4.79, "RPBE": 4.37}, {"member": "Pd", "rev-vdW-DF2": 3.31, "RPBE": 2.45}, {"member": "Sn", "rev-vdW-DF2": 4.25, "RPBE": 3.46}, {"member": "Sb", "rev-vdW-DF2": 2.94, "RPBE": 2.04}, {"member": "Cs", "rev-vdW-DF2": 3.77, "r²SCAN+rVV10": 3.87}, {"member": "Hf", "rev-vdW-DF2": 7.72, "r²SCAN+rVV10": 7.52, "RPBE": 6.88}, {"member": "Ta", "rev-vdW-DF2": 7.92, "r²SCAN+rVV10": 7.43, "RPBE": 6.98}, {"member": "W", "rev-vdW-DF2": 7.39, "r²SCAN+rVV10": 6.37, "RPBE": 6.27}, {"member": "Re", "rev-vdW-DF2": 6.71, "r²SCAN+rVV10": 5.98, "RPBE": 5.61}, {"member": "Ir", "rev-vdW-DF2": 6.87, "r²SCAN+rVV10": 6.32, "RPBE": 5.74}, {"member": "Pt", "rev-vdW-DF2": 4.4, "RPBE": 3.23}, {"member": "Au", "rev-vdW-DF2": 2.01, "RPBE": 1.14}, {"member": "Pb", "rev-vdW-DF2": 4.14, "RPBE": 3.34}, {"member": "Bi", "rev-vdW-DF2": 2.84, "RPBE": 1.91}]}]}